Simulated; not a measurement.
{"formula": "Mg2CdSeS2", "space_group": "Cmc2_1", "property": "point defect", "of": {"defect": "N on Se's site"}, "method": {"name": "r²SCAN+rVV10 supercell at one k-point, searched from several starting structures in PBEsol, corrected for its size, and set against HSE06's band edges", "program": "VASP 6.6.1, with our DFT code for the band edges and the permittivity, and pydefect 0.10.1 for the correction", "known_error": "Twenty-four acceptors' levels were 0.26 eV from measured ones on average, and mostly too deep; formation energies were 0.5 eV off for Schottky and Frenkel pairs, nearly all in halides, and a like calculation of neutral oxygen vacancies was 0.8 eV off."}, "notes": ["Charges from +3 to −1 were calculated, in a supercell of 48 atoms whose images lie 9.7 Å apart. There, at one mean-value k-point, away from Γ, VASP relaxed 15 defect structures with PBEsol, and then, with r²SCAN+rVV10, the best at each charge that the defect held. A relaxation stops, often at its first step in the second functional, once it is predicted to gain under 4 meV more in the first or 8 meV in the second, and that gain is counted. One that runs out of steps may have up to 50 meV left. The size correction (after Kumagai and Oba) uses a static permittivity of 7.0 to 7.7 by axis.", "The remaining notes are on the crystal's structure and ground state.", "The gap in r²SCAN+rVV10 is typically 20 to 30% too narrow, by our tests."], "caution": "Some of these results are doubtful; see the notes after them.", "values": {"host_band_gap_eV": 3.44, "stable_charges": [0, -1], "transition_levels": [{"charges": "0/-1", "above_valence_band_eV": 0.99, "below_conduction_band_eV": 2.45}], "formation_energy_with_fermi_level_at_valence_band_top_eV": {"+3": 4.15, "+2": 3.47, "+1": 3.93, "0": 3.35, "-1": 4.34}, "formation_energy_with_fermi_level_in_mid_gap_eV": 2.62, "growth_for_these_energies": {"favours_the_defect": "most", "chemical_potentials_from_elements_at_0_K_eV": {"N": -1.03, "Se": -1.45}, "in_equilibrium_with": ["the phases into which the crystal would decompose, in its place", "elemental Cd", "N₂ gas at 1000 K and 1 bar", "solid CdSe from the Materials Project"]}, "unpaired_electrons": {"0": 1, "-1": 0}, "capture_of_a_carrier": {"charge_before": 0, "captures": "electron", "zero_phonon_line_eV": 2.45, "relaxation_energy_eV": 0.7, "mean_phonon_energy_meV": 33, "huang_rhys_factor": 21.0, "classical_barrier_to_nonradiative_capture_eV": 1.1, "emission_peak_if_radiative_eV": 1.75, "emission_width_at_300_K_eV": 0.48}}, "structure": {"cell": {"a": 12.379, "b": 7.112, "c": 6.644}, "sites": [["Mg", "8b", 0.1739, 0.1601, 0], ["Cd", "4a", 0, 0.3201, 0.4829], ["Se", "4a", 0, 0.3205, 0.8823], ["S", "8b", 0.1735, 0.1604, 0.3684]], "relaxed_in": "r²SCAN+rVV10", "starting_structure": "a calculated one from the Alexandria database"}, "ground_state": {"method": "r²SCAN+rVV10", "program": "our DFT code", "energy_above_hull_meV_per_atom": 59, "magnetic_order": "none"}, "notes_on_the_results": {"notes": ["Aligned by the mean electrostatic potential, HSE06's valence-band top lies 0.37 eV below r²SCAN+rVV10's, and its conduction-band bottom 0.14 eV above r²SCAN+rVV10's, whose gap is 2.93 eV with the supercell's settings. Unless it is said below, a deep level stays put while those edges move, so its depth changes by that edge's shift.", "No positive state was found to be stable in the gap (though the crossing (+2/0) lies only 0.06 eV inside the valence band).", "At a charge of −1, it has 2 Mg at 2.02 Å and 2 Cd at 2.20 Å, where Se had 2 Mg at 2.56 Å and 2 Cd at 2.65 Å. At a charge of 0, with one unpaired electron and 74% of the atoms' spin on one N, it has 2 Mg at 2.11 Å and 2 Cd at 2.34 to 2.37 Å, where Se had 2 Mg at 2.56 Å and 2 Cd at 2.65 Å.", "At a charge of +1 it or the atoms near it can rearrange, but the best such structure that was found misses being stable by 0.58 eV where it comes nearest: it has 2 Mg at 1.98 Å and 2 Cd at 2.16 Å, where Se had 2 Mg at 2.56 Å and 2 Cd at 2.65 Å, and 2 S atoms have moved 1.1 to 1.2 Å towards the defect's site, and two S have formed a bond of 2.14 Å.", "These energies put the crystal 59 meV per atom above its competing phases of other formulas, so it is taken as level with them, which narrows the chemical potentials' range or fixes them.", "At a charge of 0 the defect can capture an electron from the conduction-band bottom, which frees 2.45 eV. The atoms then move, by 3.7 amu^½ Å in mass-weighted distance, and give 0.70 eV to phonons, so the emission peaks at 1.75 eV. Of that relaxation, 0.17 eV is the correction for the cell's size, mostly for the ions' polarisation beyond it. The motion and its forces are only those within the cell. By the forces that set off that motion, the phonons' mean energy is 33 meV, and so the Huang–Rhys factor is 21. That makes the band 0.36 eV wide at half its height in the cold, and 0.48 eV at 300 K. The two states' parabolas cross 1.1 eV up, which is the classical barrier to capture without light. Any error in HSE06's gap passes into these energies. Stiff modes rule the phonons' mean energy, so the Huang–Rhys factor is a lower bound. In our tests in GaN, this method's emission peaks were 0.15 to 0.9 eV too low.", "N₂ is taken as no richer than at 1000 K and 1 bar, and all else is at 0 K. No growth is in equilibrium with so unstable a crystal. Its own atoms' chemical potentials are on average 0.06 eV higher than those that are used, and one element's may be many times that, which would shift the formation energies, but not the levels.", "Only the nearest neighbours are listed, so longer bonds may be left out. HSE06 often makes so wide a gap too narrow, by a few tenths of an eV or, in the widest, by over 2 eV, so levels may lie further from one edge or both than is given, and one just inside the true gap may be missed. The edges' error also passes into the formation energies of charged states, and of those with a shallow or localised carrier."]}, "run_times": {"this_property": ["Our DFT code, r²SCAN single point, 2 runs (12 atoms): 8 s (36 k-points) and 43 s (128 k-points) on 4 vCPUs.", "Our DFT code, r²SCAN single point with band energies, 3 runs (12 atoms): from 18 s (36 k-points, bands at 4 k-points) to 36 s (36 k-points, bands at 63 k-points) on 4 vCPUs (Intel Xeon), summing to 77 s.", "Our DFT code, HSE06 single point with band energies (12 atoms, 36 k-points, bands at 1 k-point): 70 s on 16 vCPUs (Intel Xeon).", "Our DFT code, r²SCAN DFPT Γ-point phonons, permittivity and Born charges with their ground state (12 atoms, 72 k-points, further k-points of its own for the field's response): 35 s on 16 vCPUs (AMD EPYC).", "pydefect, finite-size charge corrections, 18 runs: 2 to 3 s each on 4 vCPUs (AMD EPYC), summing to 41 s.", "Its runs, timed or not, include those on the perfect crystal, and any on an element, but not those behind its hull of competing phases."]}}